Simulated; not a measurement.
{"formula": "MnPaO5", "space_group": "C2/c", "property": "plasma frequency and Fermi velocity", "method": {"name": "r²SCAN", "program": "The DFT code and BoltzTraP2 26.3.1", "known_error": "In our tests on 28 metals, its plasma frequencies missed the measured ones by 13% in the median and were mostly too high, most of all in the magnets Fe and FeSn, at 1.7 and 2.6 times the measured."}, "notes": ["BoltzTraP2 interpolated the bands from 6948 irreducible k-points. The sums over the Fermi surface are at 300 K, without spin–orbit coupling. The plasma frequency is Drude's, unscreened. All electrons are taken to have one mean free path λ, which isn't calculated. Correlations that make electrons heavier are left out.", "In reality an actinide's 5f bands are much changed by spin–orbit coupling and by correlation, which are left out, so these figures are only a rough guide wherever those bands reach the Fermi level.", "These are the figures of the magnetic order that is given, and can change much with that order.", "The remaining notes are on the crystal's structure and ground state.", "Few compounds of Pa have been made, so a missing competing phase is likelier than usual.", "Without a U, r²SCAN can turn an insulating oxide or halide with moments into a metal.", "r²SCAN can give a metal moments that are too large, or that the real one lacks, and can choose the wrong order."], "caution": "The crystal's structure or ground state is in some doubt; see the notes after the results.", "structure": {"cell": {"a": 8.557, "b": 6.289, "c": 7.311, "beta": 115.12}, "sites": [["Mn", "4a", 0, 0, 0], ["Pa", "4e", 0, 0.4534, 0.25], ["O", "4e", 0, 0.0695, 0.25], ["O", "8f", 0.0161, 0.2914, 0.9711], ["O", "8f", 0.2382, 0.0298, 0.6226]], "relaxed_in": "r²SCAN", "starting_structure": "a calculated one from the Alexandria database"}, "values": {"plasma_frequency_eV": 1.37, "rms_fermi_velocity_1e5_m_per_s": 1.31, "resistivity_times_mean_free_path_1e-16_ohm_m2": 38.1, "lowest_plasma_frequency_eV": 0.86, "highest_plasma_frequency_eV": 1.71, "resistivity_times_mean_free_path_along_best_axis_1e-16_ohm_m2": 28.3, "resistivity_times_mean_free_path_along_worst_axis_1e-16_ohm_m2": 72.4, "spin_polarisation_of_current_percent": 100}, "ground_state": {"method": "r²SCAN", "program": "dft", "energy_above_hull_meV_per_atom": 202, "magnetic_order": "ferromagnetic", "kind_of_order_is_decided_in_this_method": false}, "notes_on_the_results": {"notes": ["The plasma frequency is 1.71 eV at 8° from the normal to the bc plane, 1.41 at 8° from c and 0.86 along b, with a root mean square of 1.37.", "The resistivity times λ is 28.3 × 10⁻¹⁶ Ω m² at 18° from the normal to the bc plane, 33.8 at 18° from c and 72.4 along b, with a harmonic mean of 38.1.", "The mean plasma frequency is 1.37 eV for the majority spin and 0.03 eV for the minority spin, which add in squares. In these sums the two spins have 0.53 and 0.00 states per eV and atom. With one relaxation time, the current's spin polarisation is 100%, in favour of the majority spin.", "The remaining notes are on the crystal's structure and ground state.", "The magnetic order is undecided, since the lowest states are too close to rank with confidence."]}, "run_times": {"this_property": ["r²SCAN single point with band energies, 24 runs (14 atoms, 576 k-points, spin-polarised): from 34 s (bands at 611 k-points) to 2.3 min (bands at 579 k-points) on 16 vCPUs, summing to 24 min.", "BoltzTraP2, band interpolation and Boltzmann transport, 4 runs (14 atoms, 10 bands): from 3 s (124 irreducible k-points) to 33 s (2,444 irreducible k-points) on 4 vCPUs (AMD EPYC), summing to 56 s.", "BoltzTraP2, band interpolation and Boltzmann transport (14 atoms, 10 bands, 6,948 irreducible k-points): 1.9 min on 32 vCPUs (AMD EPYC).", "Together these used 7.3 vCPU-hours."]}}